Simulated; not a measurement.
{"formula": "TiAu", "space_group": "P4/nmm", "property": "relaxed structure and ground state", "method": {"name": "revPBE+D3", "program": "dft", "in_general": "The crystal is relaxed with density functional theory in a plane-wave PAW code, using revPBE+D3, with spin. That is revPBE, a GGA functional, with the D3(BJ) correction for dispersion forces. DFT starts from a learned potential's guess (PET-MAD or PET-OMat) where that lies near the starting structure, and from the starting structure too where the guess goes far. A few collinear magnetic orders are tried wherever a moment survives, and the relaxation keeps the starting symmetry unless such an order lowers it. All this is at 0 K, for perfectly ordered crystals, without zero-point energy, spin–orbit coupling or a Hubbard U."}, "values": {"volume_Å3_per_atom": 16.1, "density_g_per_cm3": 12.63, "formation_energy_eV_per_atom": -0.454, "band_gap_eV": 0.0, "magnetic_order": "none"}, "structure": {"origin_choice": 2, "cell": {"a": 3.277, "c": 5.996}, "sites": [["Ti", "2c", 0.25, 0.25, 0.133], ["Au", "2c", 0.25, 0.25, 0.6396]], "relaxed_in": "revPBE+D3", "starting_structure": "a calculated one from the Materials Project", "before_relaxation": {"space_group": "P4/nmm", "origin_choice": 2, "cell": {"a": 3.322, "c": 6.103}, "sites": [["Ti", "2c", 0.25, 0.25, 0.1355], ["Au", "2c", 0.25, 0.25, 0.6397]]}}, "notes_on_the_results": {"notes": ["Relaxed TiAu: space group P4/nmm, 4 atoms in the primitive cell, 16.10 Å³ per atom, 12.63 g/cm³", "Neighbours: Ti has 6 Au (4 at 2.69, 1 at 2.96 and 1 at 3.04 Å) and 8 Ti (4 at 2.81 and 4 at 3.28 Å). Au has 6 Ti (4 at 2.69, 1 at 2.96 and 1 at 3.04 Å) and 4 Au at 2.86 Å.", "Formation energy: −0.454 eV per atom, from ω-Ti (space group P6/mmm; revPBE+D3 puts this form 19 meV per atom lower than hcp Ti) and fcc Au (space group Fm-3m).", "Magnetism: no moments. No lower state came from starting with parallel spins.", "Band gap (revPBE+D3): none, so it is a metal. The density of states at the Fermi level, averaged over about 0.1 eV, is 0.49 per eV per atom."]}, "run_times": {"this_calculation": ["revPBE+D3 single point, 4 runs (4 atoms): from 8 s to 12 s (both of those: 486 k-points, spin-polarised, light settings) on 4 vCPUs, summing to 41 s.", "revPBE+D3 relaxation, 2 runs (4 atoms, 6 steps): 18 s (512 k-points) and 26 s (3,136 k-points) on 4 vCPUs.", "revPBE+D3 single point with band energies (4 atoms, 648 k-points, bands at 306 k-points): 16 s on 4 vCPUs (Intel Xeon).", "s-dftd3, D3 dispersion energies at several volumes (4 atoms): 1 s on 4 vCPUs (AMD EPYC).", "Together these used 6.8 vCPU-minutes."]}}